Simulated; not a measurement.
{"series": "Loss of a proton from M(IV) with 2 × glycinate, at a net charge of 0", "what_changes": "the element M", "about": "These values are gathered from the members' own records, and the series may have further members that aren't given here. A pair of members is compared in the methods that have both. The methods disagree on it if two put it in opposite orders, each by more than any stated margin, and it's otherwise too close to tell if one is within that margin. Signs are counted likewise. A percentage is null where the mean size is within the margin. Agreement between methods doesn't show that they're right.", "quantities": [{"quantity": "pKa, with 12 outer waters", "methods_and_checks": ["Single points in def2-TZVPD and SMD water, with any CCSD(T) in a local approximation (DLPNO) and near its basis limit, on B3LYP-D4's structures and vibrations of the lowest forms that a learned potential proposed, at 25 °C. Any CCSD(T) has ωB97M-V's outer waters. All methods share their arrangements, which scatter by about 6 kJ/mol a solute, so small differences between members may be chance. Against 183 pKa values of complexes and oxoacids that were measured, or follow from measured constants, ωB97M-V's values with 12 outer waters were 1.6 powers of ten off on average (26% of their mean size), with a mean error of −0.3. The other methods' average misses were: PBE0-D3(BJ) 2.2, r²SCAN-D4 2.6, CCSD(T) 2.1 (on 81). Between like-charged cases that differ only in the ion or the ligand, the 1548 changes were off by 55% of their measured mean size, and 90% of the 1221 of a power of ten or more had the right sign. Within one oxidation state, the 563 changes were off by 80% of their measured mean size, and 85% of the 362 of a power of ten or more had the right sign. The check of ωB97M-V, whose marks were 2 powers of ten, 50% and 85%, was missed. ", {"for": ["Ti"], "about": "The local approximation can err more for a metal's oxo ions than for other species. On seven such reactions it was within 0.04 eV of canonical CCSD(T) for four, and off by 1.0, 2.2 and 2.3 powers of ten for the rest, the last being for HMnO₄'s pKa with no outer waters, which it puts at −2.0 against the canonical −4.3 (about 50% off)."}], "members": [{"member": "Si", "note": "[Si(C₂H₄NO₂)₂(OH)₂] + H₂O ⇌ [Si(C₂H₄NO₂)₂(OH)₃]⁻ + H⁺.", "ωB97M-V": 14.2, "PBE0-D3(BJ)": 12.6, "r²SCAN-D4": 11.9, "CCSD(T)": 14.8}, {"member": "Ti", "note": "[Ti(C₂H₄NO₂)₂(OH)₂] ⇌ [TiO(C₂H₄NO₂)₂(OH)]⁻ + H⁺.", "ωB97M-V": 3.9, "PBE0-D3(BJ)": 3.8, "r²SCAN-D4": 3.0}, {"member": "Ge", "note": "[Ge(C₂H₄NO₂)₂(OH)₂] + H₂O ⇌ [Ge(C₂H₄NO₂)₂(OH)₃]⁻ + H⁺.", "ωB97M-V": 10.4, "PBE0-D3(BJ)": 10.2, "r²SCAN-D4": 9.8, "CCSD(T)": 11.6}, {"member": "Zr", "note": "[Zr(C₂H₄NO₂)₂(OH)₂(H₂O)₂] ⇌ [Zr(C₂H₄NO₂)₂(OH)₃]⁻ + H₂O + H⁺.", "ωB97M-V": 6.7, "PBE0-D3(BJ)": 4.1, "r²SCAN-D4": 5.3}, {"member": "Hf", "note": "[Hf(C₂H₄NO₂)₂(OH)₂(H₂O)] ⇌ [Hf(C₂H₄NO₂)₂(OH)₃]⁻ + H⁺.", "ωB97M-V": 6.5, "PBE0-D3(BJ)": 5.9, "r²SCAN-D4": 4.8, "CCSD(T)": 7.2}]}, {"quantity": "pKa, with no outer waters", "methods_and_checks": ["Single points in def2-TZVPD and SMD water, with any CCSD(T) in a local approximation (DLPNO) and near its basis limit, on B3LYP-D4's structures and vibrations of the lowest forms that a learned potential proposed, at 25 °C. Each species' form was chosen by ωB97M-V, allowing for outer waters, and so needn't be its lowest without them, or in another method. Against 184 pKa values of complexes and oxoacids that were measured, or follow from measured constants, ωB97M-V's values with no outer waters were 3.7 powers of ten off on average (61% of their mean size), with a mean error of −1.6. The other methods' average misses were: PBE0-D3(BJ) 3.7, r²SCAN-D4 3.6, LC-ωPBE-D3(BJ) 3.8, CCSD(T) 4.3 (on 98). Between like-charged cases that differ only in the ion or the ligand, the 1583 changes were off by 91% of their measured mean size, and 87% of the 1256 of a power of ten or more had the right sign. Within one oxidation state, the 564 changes were off by 118% of their measured mean size, and 85% of the 363 of a power of ten or more had the right sign. The check of ωB97M-V, whose marks were 2 powers of ten, 50% and 85%, was missed. ", {"for": ["Ti"], "about": "The local approximation can err more for a metal's oxo ions than for other species. On seven such reactions it was within 0.04 eV of canonical CCSD(T) for four, and off by 1.0, 2.2 and 2.3 powers of ten for the rest, the last being for HMnO₄'s pKa with no outer waters, which it puts at −2.0 against the canonical −4.3 (about 50% off)."}], "members": [{"member": "Si", "note": "[Si(C₂H₄NO₂)₂(OH)₂] + H₂O ⇌ [Si(C₂H₄NO₂)₂(OH)₃]⁻ + H⁺.", "ωB97M-V": 14.1, "PBE0-D3(BJ)": 15.3, "r²SCAN-D4": 13.4, "LC-ωPBE-D3(BJ)": 17.6, "CCSD(T)": 16.3}, {"member": "Ti", "note": "[Ti(C₂H₄NO₂)₂(OH)₂] ⇌ [TiO(C₂H₄NO₂)₂(OH)]⁻ + H⁺.", "ωB97M-V": 5.4, "PBE0-D3(BJ)": 9.1, "r²SCAN-D4": 8.3, "LC-ωPBE-D3(BJ)": 8.0}, {"member": "Ge", "note": "[Ge(C₂H₄NO₂)₂(OH)₂] + H₂O ⇌ [Ge(C₂H₄NO₂)₂(OH)₃]⁻ + H⁺.", "ωB97M-V": 11.7, "PBE0-D3(BJ)": 14.5, "r²SCAN-D4": 12.8, "LC-ωPBE-D3(BJ)": 15.3, "CCSD(T)": 14.6}, {"member": "Zr", "note": "[Zr(C₂H₄NO₂)₂(OH)₂(H₂O)] ⇌ [Zr(C₂H₄NO₂)₂(OH)₃]⁻ + H⁺.", "ωB97M-V": 4.6, "PBE0-D3(BJ)": 7.7, "r²SCAN-D4": 6.3, "LC-ωPBE-D3(BJ)": 7.4, "CCSD(T)": 7.2}, {"member": "Hf", "note": "[Hf(C₂H₄NO₂)₂(OH)₂(H₂O)] ⇌ [Hf(C₂H₄NO₂)₂(OH)₃]⁻ + H⁺.", "ωB97M-V": 4.3, "PBE0-D3(BJ)": 7.2, "r²SCAN-D4": 5.8, "LC-ωPBE-D3(BJ)": 7.2, "CCSD(T)": 6.7}]}]}